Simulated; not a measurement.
{"material": "amorphous Hf₉₄Si₆ oxynitride with 40% N", "family": "amorphous high-κ oxides", "design": {"base": "Hf", "second": "Si", "second_percent": 6, "third": null, "third_percent": 0, "fourth": null, "fourth_percent": 0, "nitrogen": 40}, "nominal_atomic_percent": {"Hf": 35.25, "N": 25.0, "O": 37.5, "Si": 2.25}, "method": "One cell of this glass, which learned potentials quenched from the melt and DFT then relaxed. One cell's values scatter about the glass's. Springs kept the hot anions from pairing. So fast a quench leaves more disorder than a real glass has, and the composition may really crystallise or unmix. VASP then calculated the cells in r²SCAN+rVV10 at one k-point, without spin. A cell counts as relaxed if no force is over 0.15 eV/Å. A learned potential proposes how the ions follow a strain or a field, and directions in which it slides are pinned. That can leave one cell's modulus a fifth too high. The moduli are Voigt's averages, an upper bound. Neighbours are counted within 1.32 times the cation's usual distance to its three nearest anions, and their means are over the cations. The mean bond length averages each kind of bond's median. The formation energy is from the elements' crystals and molecules, whose runs had their own cutoff and k-meshes, with no correction. The electrons' responses are plain r²SCAN's. The spectrum is of independent electrons on a finer mesh, with the empty bands raised by HSE06's shift. Tauc's line is fitted where α is 30,000 to 200,000 per cm, and no gap is given where it ends well below the cells' lowest transitions. The index is at 633 nm, from ε∞ in a finite field, with that spectrum's dispersion.", "check_against_measurements": {"summary": "Against measurements on dense films and bulk glasses of oxides and oxynitrides, this method's mean error, and its root-mean-square error in a change, were: density 1% low and 5% (45 cases); Young's modulus 18% low and 21% (29 cases); index 1% high and 3% (34 cases); dielectric constant κ 3% low and 37% (76 cases); Tauc gap 13% low and 23% (31 cases, and 1 with no value). Over amorphous materials of all sorts, they were 1% high and 2% for 50 bond lengths, and 1% high and 13% for 53 coordination numbers. No formation energy or thermal conductivity was compared.", "properties": {"density": {"bar": "met", "least_change_taken_as_resolved": "12%"}, "Young's modulus": {"bar": "missed, with an error in a change of 21% (23% among films), against a bar of 11% and 64% for predicting no change", "least_change_taken_as_resolved": "26%"}, "refractive index": {"bar": "missed, with an error in a change of 4.1% among films, against a bar of 3.5% and 19% for predicting no change", "least_change_taken_as_resolved": "7%"}, "dielectric constant κ": {"bar": "missed, with an error in a change of 37% (45% among films), against a bar of 15% and 90% for predicting no change", "least_change_taken_as_resolved": "57%"}, "Tauc gap": {"bar": "missed, with an error in a change of 23%, against a bar of 9% and 39% for predicting no change", "least_change_taken_as_resolved": "26%"}, "mean bond length": {"bar": "missed, with an error in a change of 2.7% among films, against a bar of 2% and 22% for predicting no change", "least_change_taken_as_resolved": "4%"}, "mean coordination number": {"bar": "missed, with an error in a change of 13% (15% among films), against a bar of 10% and 69% for predicting no change", "least_change_taken_as_resolved": "17%"}}}, "atoms_in_the_cell": {"Hf": 34, "N": 24, "O": 36, "Si": 2}, "density_g_per_cm3": 9.602, "youngs_modulus_gpa": 134.208, "mean_coordination": 5.75, "mean_bond_length_angstrom": 2.115, "formation_energy_ev_per_atom": -2.826, "bulk_modulus_gpa": 125.555, "shear_modulus_gpa": 50.765, "failures": [], "structure_from_the_learned_potential": {"cubic_cell_side_angstrom": 10.658, "positions_angstrom": {"Hf": [[8.184, 8.535, 7.524], [7.917, 7.311, 4.646], [9.693, 6.756, 9.705], [1.156, 3.384, 2.072], [6.195, 10.008, 2.402], [7.77, 1.364, 9.338], [8.852, 4.83, 1.748], [6.475, 4.206, 10.157], [2.209, 8.896, 10.296], [0.902, 4.242, 9.648], [3.893, 8.197, 5.213], [3.537, 5.533, 0.06], [3.553, 7.912, 2.364], [0.882, 8.179, 4.406], [5.532, 5.444, 2.852], [5.463, 9.892, 9.343], [1.583, 7.017, 7.341], [10.538, 2.248, 6.759], [5.991, 0.046, 6.29], [2.914, 10.187, 7.387], [5.234, 3.432, 7.358], [0.367, 1.041, 9.815], [6.702, 7.222, 0.156], [8.128, 4.945, 7.609], [2.688, 5.207, 5.075], [5.916, 2.395, 1.78], [9.186, 1.766, 1.574], [2.769, 0.265, 2.035], [8.801, 10.319, 4.302], [2.675, 1.892, 5.137], [7.712, 2.587, 4.837], [9.872, 9.287, 1.241], [4.881, 7.081, 7.905], [10.323, 4.707, 4.654]], "N": [[0.368, 8.069, 10.602], [2.16, 5.771, 9.029], [7.844, 5.702, 9.744], [10.521, 5.52, 0.709], [2.439, 9.319, 3.462], [0.864, 6.269, 5.559], [7.794, 3.216, 0.808], [4.983, 8.923, 6.749], [9.764, 3.347, 3.001], [9.005, 3.77, 6.041], [4.287, 0.791, 8.378], [7.101, 3.199, 8.497], [0.109, 2.625, 0.443], [5.83, 1.335, 10.486], [7.071, 10.54, 8.123], [3.704, 8.523, 8.936], [2.395, 6.974, 0.992], [3.481, 6.464, 6.524], [9.188, 0.356, 0.011], [0.076, 7.782, 2.551], [2.089, 8.699, 6.179], [8.094, 6.748, 6.592], [5.001, 4.135, 1.203], [3.696, 6.371, 3.761]], "O": [[9.577, 1.386, 8.294], [1.41, 4.827, 3.402], [5.13, 8.847, 3.583], [1.47, 0.925, 6.372], [2.132, 1.936, 3.159], [5.937, 5.228, 7.225], [10.068, 5.055, 8.458], [10.041, 7.976, 8.101], [6.23, 9.241, 0.538], [9.335, 1.284, 5.359], [6.278, 2.229, 6.163], [9.854, 8.851, 5.126], [7.511, 9.226, 5.737], [3.703, 9.488, 0.943], [7.218, 5.993, 1.796], [5.013, 6.879, 1.372], [2.278, 4.094, 0.583], [1.166, 3.395, 5.552], [1.138, 10.408, 0.828], [5.241, 5.984, 9.677], [6.597, 8.06, 8.831], [7.9, 8.946, 2.998], [1.513, 10.235, 8.865], [9.966, 0.151, 2.74], [4.371, 3.36, 9.234], [3.994, 0.493, 5.646], [3.071, 1.463, 0.197], [6.524, 3.582, 3.497], [6.932, 0.575, 4.536], [4.719, 0.874, 2.542], [9.003, 5.863, 3.69], [6.269, 6.404, 4.447], [1.093, 2.626, 8.478], [3.795, 3.498, 5.723], [7.429, 1.005, 2.296], [8.547, 8.022, 0.267]], "Si": [[4.284, 1.761, 9.804], [0.718, 6.943, 1.245]]}}, "structure_relaxed_by_dft": {"cubic_cell_side_angstrom": 10.676, "positions_angstrom": {"Hf": [[8.197, 8.57, 7.556], [7.927, 7.334, 4.667], [9.706, 6.753, 9.726], [1.163, 3.41, 2.076], [6.22, 10.048, 2.446], [7.8, 1.368, 9.338], [8.857, 4.842, 1.776], [6.486, 4.234, 10.174], [2.207, 8.921, 10.31], [0.894, 4.23, 9.673], [3.926, 8.182, 5.22], [3.523, 5.569, 0.059], [3.567, 7.947, 2.364], [0.89, 8.204, 4.419], [5.518, 5.451, 2.85], [5.477, 9.916, 9.394], [1.565, 7.034, 7.361], [10.553, 2.246, 6.761], [6.0, 0.049, 6.312], [2.912, 10.214, 7.373], [5.236, 3.4, 7.371], [0.384, 1.037, 9.823], [6.706, 7.25, 0.168], [8.142, 4.951, 7.615], [2.705, 5.206, 5.108], [5.925, 2.399, 1.777], [9.213, 1.769, 1.57], [2.756, 0.27, 2.035], [8.822, 10.329, 4.316], [2.667, 1.89, 5.137], [7.731, 2.581, 4.829], [9.879, 9.299, 1.238], [4.909, 7.09, 7.918], [10.348, 4.721, 4.663]], "N": [[0.361, 8.077, 10.625], [2.156, 5.794, 9.061], [7.856, 5.732, 9.731], [10.534, 5.518, 0.728], [2.458, 9.367, 3.455], [0.868, 6.28, 5.569], [7.808, 3.227, 0.807], [5.014, 8.924, 6.745], [9.789, 3.355, 3.006], [9.027, 3.765, 6.042], [4.336, 0.807, 8.349], [7.122, 3.203, 8.516], [0.134, 2.623, 0.434], [5.831, 1.325, 10.5], [7.093, 10.544, 8.143], [3.728, 8.551, 8.965], [2.387, 6.995, 1.01], [3.485, 6.477, 6.548], [9.215, 0.351, 0.013], [0.075, 7.788, 2.574], [2.106, 8.708, 6.179], [8.079, 6.774, 6.625], [5.0, 4.141, 1.211], [3.692, 6.388, 3.773]], "O": [[9.592, 1.375, 8.297], [1.431, 4.83, 3.427], [5.142, 8.865, 3.59], [1.47, 0.918, 6.376], [2.146, 1.955, 3.152], [5.946, 5.206, 7.27], [10.094, 5.067, 8.477], [10.07, 7.971, 8.105], [6.234, 9.261, 0.576], [9.347, 1.28, 5.368], [6.321, 2.226, 6.172], [9.879, 8.868, 5.142], [7.546, 9.247, 5.765], [3.693, 9.506, 0.938], [7.201, 5.972, 1.759], [5.011, 6.898, 1.382], [2.279, 4.125, 0.587], [1.167, 3.399, 5.566], [1.136, 10.427, 0.818], [5.248, 6.015, 9.712], [6.603, 8.094, 8.869], [7.925, 8.959, 3.012], [1.527, 10.251, 8.864], [9.979, 0.152, 2.74], [4.39, 3.368, 9.248], [3.999, 0.509, 5.661], [3.055, 1.453, 0.146], [6.533, 3.598, 3.496], [6.93, 0.546, 4.529], [4.726, 0.873, 2.523], [9.0, 5.868, 3.707], [6.277, 6.436, 4.43], [1.076, 2.623, 8.487], [3.799, 3.486, 5.746], [7.452, 1.025, 2.307], [8.562, 8.023, 0.281]], "Si": [[4.291, 1.76, 9.796], [0.71, 6.956, 1.254]]}}, "run_times": ["melt and quench on the learned potential PET-MAD-S 1.6 (with VASP's single points, to correct its pressure), 6 runs (96 to 104 atoms): 7,965 to 9,287 s each on 4 vCPUs (AMD EPYC).", "r²SCAN+rVV10 relaxation in VASP, 6 runs (96 to 104 atoms): 227 to 856 s each on 16 vCPUs (AMD EPYC, Intel Xeon).", "r²SCAN response to a field in VASP, 4 runs (96 to 104 atoms): 726 to 1,802 s each on 16 vCPUs (AMD EPYC, Intel Xeon).", "r²SCAN+rVV10 force constants in VASP, 4 runs (96 to 104 atoms): 558 to 687 s each on 16 vCPUs (AMD EPYC, Intel Xeon).", "r²SCAN+rVV10 elastic constants in VASP, 6 runs (96 to 104 atoms): 797 to 1,229 s each on 16 vCPUs (AMD EPYC, Intel Xeon).", "HSE06 levels in VASP, 4 runs (96 to 104 atoms): 171 to 343 s each on 16 vCPUs (AMD EPYC, Intel Xeon).", "r²SCAN optical spectrum in VASP, 4 runs (96 to 104 atoms): 535 to 901 s each on 16 vCPUs (AMD EPYC, Intel Xeon)."]}